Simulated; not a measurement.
{"formula": "CaAl2Te4", "space_group": "I422", "property": "band gap under pressure", "method": {"name": "r²SCAN+rVV10, from cells of slightly less and more volume with the shape and atoms relaxed, at 0 K", "program": "dft", "known_error": "In our tests of r²SCAN on nine mostly stiff crystals without moments, the gap's dE/d ln V was on average 1.0 eV from the measured one and its dE/dP 7 meV per GPa, though a soft crystal's error per GPa can be many times that."}, "notes": ["The slopes leave out spin–orbit coupling, which can change them.", "The remaining notes are on the crystal's structure and ground state.", "The gap in r²SCAN+rVV10 is typically 20 to 30% too narrow, by our tests.", "With spin–orbit coupling a gap in r²SCAN+rVV10 is usually too narrow, so it needn't be nearer the real one than the gap without."], "caution": "Some of these results are doubtful; see the notes after them.", "values": {"gap_slope_with_pressure_meV_per_GPa": -25.8, "gap_slope_with_log_volume_eV": 0.78, "least_direct_gap_slope_with_log_volume_eV": 0.1, "hydrostatic_bulk_modulus_GPa": 30.3}, "structure": {"cell": {"a": 8.105, "c": 6.676}, "sites": [["Ca", "2a", 0, 0, 0], ["Al", "4c", 0, 0.5, 0], ["Te", "8j", 0.177, 0.677, 0.25]], "relaxed_in": "r²SCAN+rVV10", "starting_structure": "a calculated one from the Alexandria database"}, "ground_state": {"method": "r²SCAN+rVV10", "program": "dft", "energy_above_hull_meV_per_atom": 27, "band_gap_eV": 1.74, "band_gap_with_spin_orbit_eV": 1.58, "magnetic_order": "none"}, "notes_on_the_results": {"notes": ["With 2% less and more volume (steps of 0.02 in ln V), and the shape and atoms relaxed, the pressure changes by +0.64 and −0.58 GPa, which is a bulk modulus of 30.3 GPa. Each 1% of volume changes a by 0.41% and c by 0.18%.", "The r²SCAN+rVV10 gap changes by −15 meV when squeezed and by +16 meV when stretched, so dE/d ln V is 0.78 eV and dE/dP is −25.8 meV per GPa.", "The least direct gap changes by −1 meV when squeezed and by +2 meV when stretched, so its dE/d ln V is 0.10 eV and its dE/dP is −3.1 meV per GPa.", "A slope of under 1 eV in the volume is within the method's error, so even its sign is unsure.", "The remaining notes are on the crystal's structure and ground state.", "Another structure of this formula, one built by analogy with a form of BaAl₂Te₄, in space group P4/nbm, lies 19 meV per atom below the crystal."]}, "run_times": {"this_property": ["r²SCAN+rVV10 relaxation in a fixed cell, 5 runs (7 atoms, 192 k-points): from 4 s (1 step) to 17 s (3 steps) on 16 vCPUs, summing to 54 s.", "r²SCAN+rVV10 single point with band energies, 3 runs (7 atoms, 45 k-points, bands at 39 k-points): 15 to 23 s each on 4 vCPUs (Intel Xeon), summing to 60 s.", "Together these used 18 vCPU-minutes."]}}